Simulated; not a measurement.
{"formula": "CaTi2O4", "space_group": "I4_1/a", "property": "magnetic ordering temperature, exchange couplings and magnons", "method": {"name": "r²SCAN+U (U = 1.4 eV on Ti) fit to collinear orders' energies, with a classical Monte Carlo", "program": "The DFT code and UppASD 6.0.2", "known_error": "On oxides and fluorides with a U it was mostly too low, and came within a quarter of the measured ordering temperature for 7 of 9 in our first test but only 1 of 11 in a second, where it gave 0.1 to 2 times the measured one, and it was far too high for a ferromagnetic iodide."}, "notes": ["The couplings are from the energies of collinear orders, with the relaxed crystal held. 23 runs were made, in cells of up to 56 atoms. The k-meshes have 12 to 36 points.", "The magnons are from linear spin-wave theory without anisotropy.", "The Curie–Weiss temperature is much rougher than an ordering temperature, and can have the wrong sign where couplings compete.", "A coupling's neighbours are the number of such pairs that an atom of its first site has, on average.", "With the same couplings, quantum spins S would have mean-field and Curie–Weiss temperatures (S + 1)/S times as large as these classical ones.", "With a U the couplings and magnons may still be too strong. Classical spins order too low, which can hide that in the temperature.", "The remaining notes are on the crystal's structure and ground state.", "r²SCAN+U can choose the wrong magnetic order, or give one to a crystal that really has none.", "A U can give moments to a compound with one d electron that really has none, as it does the metal SrVO₃, and VO₂, whose ions really pair.", "With a U, an order of the d orbitals can distort a crystal far more than it really does."], "values": {"neel_temperature_K": 21, "mean_field_temperature_K": 75, "curie_weiss_temperature_K": -73, "model_keeps_the_order": true, "magnon_bandwidth_meV": 40, "fastest_magnon_speed_km_per_s": 13, "slowest_magnon_speed_km_per_s": 5.0, "mean_spins_with_what_they_induce_μB": {"Ti": 1.0}, "chief_couplings": [{"pair": "Ti–Ti", "distance_Å": 3.12, "neighbours": 2, "spins": "opposed", "J_meV": -9.1}, {"pair": "Ti–Ti", "distance_Å": 3.17, "neighbours": 4, "spins": "half opposed", "J_meV": 0.2}, {"pair": "Ti–Ti", "distance_Å": 5.43, "neighbours": 4, "spins": "half opposed", "J_meV": 0.06}, {"pair": "Ti–Ti", "distance_Å": 5.51, "neighbours": 4, "spins": "parallel", "J_meV": -0.13}, {"pair": "Ti–Ti", "distance_Å": 6.24, "neighbours": 2, "spins": "parallel", "J_meV": 0.15}, {"pair": "Ti–Ti", "distance_Å": 6.33, "neighbours": 2, "spins": "opposed", "J_meV": -0.6}, {"pair": "Ti–Ti", "distance_Å": 6.98, "neighbours": 2, "spins": "opposed", "J_meV": -0.09}, {"pair": "Ti–Ti", "distance_Å": 7.16, "neighbours": 4, "spins": "half opposed", "J_meV": -0.04}]}, "structure": {"origin_choice": 2, "cell": {"a": 6.241, "c": 9.089}, "sites": [["Ca", "4a", 0, 0.25, 0.125], ["Ti", "8d", 0, 0, 0.5], ["O", "16f", 0.0133, 0.0343, 0.7319]], "relaxed_in": "r²SCAN+U (U = 1.4 eV on Ti)", "starting_structure": "a calculated one from the Open Quantum Materials Database"}, "ground_state": {"method": "r²SCAN+U", "program": "dft", "energy_above_hull_meV_per_atom": 72, "magnetic_order": "antiferromagnetic"}, "notes_on_the_results": {"notes": ["They are fitted to E = −Σ J e·e over pairs of unit vectors, so a positive J favours parallel spins. There are 14 couplings, out to 7.2 Å, which take in those of longer bonds. Of the couplings, 6 are too small to tell from none, and taken as none. The fit has no separate term for one bond within that reach. The fit misses the energies by 0.04 meV per spin, where those energies span 20 meV per spin.", "All of one atom's couplings add up to: Ti +19.3 meV. In such a sum each counts as positive where it favours this order. In the model, parallel spins lie 19 meV per spin above this order, with the structure held.", "In the model this order is stable against every small turn, so no spiral, canting or other order lies lower.", "The remaining notes are on the crystal's structure and ground state.", "The crystal's relaxation began in space group Fd-3m with 14 atoms in the primitive cell, and didn't keep that symmetry.", "The crystal lies 72 meV per atom above another structure of this formula, a measured one (COD 1008153) in space group Cmcm."]}, "run_times": {"this_property": ["r²SCAN+U single point, 2 runs (28 atoms, 36 k-points, spin-polarised): 24 to 41 s each on 4 vCPUs (AMD EPYC).", "r²SCAN+U single point, 21 runs (spin-polarised): from 16 s (28 atoms, 36 k-points) to 1.8 min (56 atoms, 12 k-points) on 16 vCPUs (AMD EPYC), summing to 15 min.", "UppASD, classical Heisenberg Monte Carlo temperature scan with the model's ground state and spin waves (8 spins and 96 couplings per cell, supercells of some thousands of spins): 42 s on 16 vCPUs (AMD EPYC).", "Together these used 4.3 vCPU-hours."]}}